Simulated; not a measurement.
{"formula": "Ca2ScAu2", "space_group": "P4/mbm", "property": "plasma frequency and Fermi velocity", "method": {"name": "r²SCAN", "program": "The DFT code and BoltzTraP2 26.3.1", "known_error": "In our tests on 28 metals, its plasma frequencies missed the measured ones by 13% in the median and were mostly too high, most of all in the magnets Fe and FeSn, at 1.7 and 2.6 times the measured."}, "notes": ["BoltzTraP2 interpolated the bands from 1400 irreducible k-points. The sums over the Fermi surface are at 300 K, without spin–orbit coupling. The plasma frequency is Drude's, unscreened. All electrons are taken to have one mean free path λ, which isn't calculated. Correlations that make electrons heavier are left out."], "structure": {"cell": {"a": 7.475, "c": 4.452}, "sites": [["Ca", "4g", 0.1669, 0.6669, 0], ["Sc", "2b", 0, 0, 0.5], ["Au", "4h", 0.3619, 0.8619, 0.5]], "relaxed_in": "r²SCAN", "starting_structure": "a calculated one from the Alexandria database"}, "values": {"plasma_frequency_eV": 2.6, "rms_fermi_velocity_1e5_m_per_s": 2.93, "resistivity_times_mean_free_path_1e-16_ohm_m2": 23.6, "lowest_plasma_frequency_eV": 2.36, "highest_plasma_frequency_eV": 3.03, "resistivity_times_mean_free_path_along_best_axis_1e-16_ohm_m2": 17.9, "resistivity_times_mean_free_path_along_worst_axis_1e-16_ohm_m2": 28.1}, "ground_state": {"method": "r²SCAN", "program": "dft", "energy_above_hull_meV_per_atom": 86, "magnetic_order": "none"}, "notes_on_the_results": {"notes": ["The plasma frequency is 2.36 eV in the ab plane and 3.03 along c, with a root mean square of 2.60. On their own k-mesh, these sums have 0.75 states per eV and atom at the Fermi level.", "The resistivity times λ is 28.1 × 10⁻¹⁶ Ω m² in the ab plane and 17.9 along c, with a harmonic mean of 23.6."]}, "run_times": {"this_property": ["r²SCAN single point with band energies (10 atoms, 180 k-points, bands at 42 k-points): 29 s on 4 vCPUs (Intel Xeon).", "r²SCAN single point with band energies, 8 runs (10 atoms, 180 k-points): from 13 s (bands at 225 k-points) to 46 s (bands at 1,400 k-points) on 16 vCPUs (Intel Xeon), summing to 3.0 min.", "BoltzTraP2, band interpolation and Boltzmann transport, 5 runs (10 atoms, 9 bands): from 2 s (42 irreducible k-points) to 18 s (1,400 irreducible k-points) on 4 vCPUs (AMD EPYC), summing to 30 s.", "Together these used 52 vCPU-minutes."]}}